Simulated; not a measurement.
{"formula": "Er3Pt4", "space_group": "R-3", "property": "Bader charges", "method": {"name": "r²SCAN, with Bader's analysis of the density", "program": "our DFT code", "known_error": "In our tests on ten compounds of lanthanides with 4f in the core, our DFT code's charge on the lanthanide was 0.03 to 0.08 e higher than VASP's, and no other element's differed by more."}, "notes": ["Sites are numbered by element in the order of the structure's list, and are given only where an element's atoms differ by 0.05 e or more.", "A Bader charge is not an oxidation state: in a salt it's usually smaller, and in an alloy it also counts how the atoms share the space.", "Our own script averages the atoms' charges, and gives any maximum of the density on a bond between two like atoms of a non-metal or metalloid to those atoms.", "Electrons between the atoms, as in an electride, count as an atom's unless the density has a maximum there.", "The values leave out spin–orbit coupling.", "The remaining notes are on the crystal's structure and ground state.", "Er is calculated as trivalent, with its 4f electrons held in the core, so their moment and levels are left out. Its PAW file is pslibrary's, regenerated with an added f projector that was set by agreement with VASP.", "The ground state's values with spin–orbit coupling are our DFT code's without it, plus the changes that VASP finds in r²SCAN, since our DFT code can't add it with our PAW files that hold 4f electrons in the core."], "values": {"mean_charges_e": {"Er": 1.71, "Pt": -1.28}, "charges_of_unlike_sites_e": {"Pt1": -1.27, "Pt2": -1.1, "Pt3": -1.32}, "mean_basin_volumes_Å3": {"Er": 14.2, "Pt": 23.9}}, "structure": {"cell": {"a": 13.01, "c": 5.661}, "sites": [["Er", "18f", 0.0419, 0.2101, 0.2374], ["Pt", "3a", 0, 0, 0], ["Pt", "3b", 0, 0, 0.5], ["Pt", "18f", 0.0526, 0.2713, 0.72]], "relaxed_in": "r²SCAN", "starting_structure": "a calculated one from the Materials Project"}, "ground_state": {"method": "r²SCAN", "program": "our DFT code", "energy_above_hull_meV_per_atom": 0, "magnetic_order_without_4f_moments": "none"}, "run_times": {"this_property": ["Our DFT code, r²SCAN single point with Bader charges (14 atoms, 320 k-points): 18 s on 16 vCPUs (AMD EPYC)."]}}